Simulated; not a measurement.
{"series": "On surfaces of HfO₂ that end in a halide, a metal atom takes 4 H in exchange for the surface's halide", "what_changes": "the face or the site", "about": "These values are gathered from the members' own records, and the series may have further members that aren't given here. A pair of members is compared in the methods that have both. The methods disagree on it if two put it in opposite orders, each by more than any stated margin, and it's otherwise too close to tell if one is within that margin. Signs are counted likewise. A percentage is null where the mean size is within the margin. Agreement between methods doesn't show that they're right.", "quantities": [{"quantity": "the energy to take up the last ligand from its acid, in eV", "methods_and_checks": ["A model of a step in thermal atomic layer etching. Materials and reagents are varied systematically, so this pair needn't be a known or workable etch. Each value is the energy of its equation's right side less the left, so a large positive one is a very unfavourable step. What isn't in square brackets is a gas. Each gas is the one written molecule, though some would condense or form dimers, as those of Al and Ga do strongly. Plane-wave PAW DFT, with no zero-point terms. Learned potentials proposed the structures, r²SCAN+rVV10 converged them, and any other method is a single point on those. RPBE has no dispersion term, so can put a state that dispersion binds, as it does a large adsorbed molecule, far too high. This sort missed our check against the temperatures at which chlorosilanes and TiCl₄ begin to etch fluoride powders, which tests only an order. Over 17 cases, the energy of an atom's whole removal from one flat face in r²SCAN+rVV10 put 28 of 38 like pairs (74%) in the measured order, where the mark was 75% and chance gives 50%. Those cases rest on seven slabs, and no other ligand or sort of surface was tested. With two or more ligands on the atom, one search alone can miss a far lower form. "], "members": [{"member": "amorphous HfO₂ with 6.7 F per nm²", "note": "[Hf with 3 H] + H₂ → [Hf with 4 H] + HF. It starts from a rebuilt surface, 0.21 eV below the prepared one in r²SCAN+rVV10, in which the Hf atom has 5 F and 1 O as neighbours. An O and an F beside that atom have traded sites. With 3 H, a form with a ligand on a neighbouring atom may lie lower. With 4 H, a form with a ligand on a neighbouring atom may lie lower. With 4 H, 1 H lies under the surface, and no way there was calculated. So that state's energy isn't that of binding on top. The whole face can rebuild to a lower form. Its own record lists a doubt.", "r²SCAN+rVV10": 2.16, "HSE06-D3(BJ)": 1.88, "rev-vdW-DF2": 2.04, "RPBE": 1.88, "ωB97M-V": 2.06}, {"member": "chlorinated monoclinic HfO₂(-111), with 9.2 Cl per nm²", "note": "[Hf with 3 H] + H₂ → [Hf with 4 H] + HCl. It starts from a rebuilt surface, 0.76 eV below the prepared one in r²SCAN+rVV10, in which the Hf atom has already come out onto the surface, 3.2 Å from its site, and has 5 Cl and 1 O as neighbours. Some O and Cl have also changed sites. With 3 H, a form with a ligand on a neighbouring atom may lie lower. With 3 H, 3 H lie under the surface, and no way there was calculated. So that state's energy isn't that of binding on top. With 3 H, 1 of the surface's own O has changed site. That state's energy includes this, on which the methods can differ much. With 3 H, the Hf atom has sunk back towards the slab, which undoes part of the rebuilding. With 4 H, a form with a ligand on a neighbouring atom may lie lower. With 4 H, 1 of the surface's own O has changed site. That state's energy includes this, on which the methods can differ much. With 4 H, the Hf atom has sunk back towards the slab, which undoes part of the rebuilding. Its own record lists a doubt.", "r²SCAN+rVV10": 1.9, "HSE06-D3(BJ)": 1.81, "rev-vdW-DF2": 1.75, "RPBE": 1.3, "ωB97M-V": 1.81}, {"member": "fluorinated monoclinic HfO₂(-111), with 18.3 F per nm²", "note": "[Hf with 3 H] + H₂ → [Hf with 4 H] + HF. It starts from a rebuilt surface, 1.19 eV below the prepared one in r²SCAN+rVV10, in which the Hf atom has already come out onto the surface, 6.3 Å from its site, and has 6 F as neighbours. An O and an F have also traded sites 8 Å from that atom, which gives 0.2 eV of that gain. With 3 H, a form with a ligand on a neighbouring atom may lie lower. With 3 H, 1 H lies under the surface, and no way there was calculated. So that state's energy isn't that of binding on top. With 3 H, 2 of the surface's own O have changed site. That state's energy includes this, on which the methods can differ much. With 3 H, the Hf atom has sunk back towards the slab, which undoes part of the rebuilding. With 4 H, a form with a ligand on a neighbouring atom may lie lower. With 4 H, 1 of the surface's own O has changed site. That state's energy includes this, on which the methods can differ much. With 4 H, the Hf atom has sunk back towards the slab, which undoes part of the rebuilding. The whole face can rebuild to a lower form. Its own record lists a doubt.", "r²SCAN+rVV10": 2.13, "HSE06-D3(BJ)": 1.69, "rev-vdW-DF2": 1.9, "ωB97M-V": 1.97}]}, {"quantity": "the energy for the atom to leave with its ligands, in eV", "methods_and_checks": ["A model of a step in thermal atomic layer etching. Materials and reagents are varied systematically, so this pair needn't be a known or workable etch. Each value is the energy of its equation's right side less the left, so a large positive one is a very unfavourable step. What isn't in square brackets is a gas. Each gas is the one written molecule, though some would condense or form dimers, as those of Al and Ga do strongly. Plane-wave PAW DFT, with no zero-point terms. Learned potentials proposed the structures, r²SCAN+rVV10 converged them, and any other method is a single point on those. RPBE has no dispersion term, so can put a state that dispersion binds, as it does a large adsorbed molecule, far too high. This sort missed our check against the temperatures at which chlorosilanes and TiCl₄ begin to etch fluoride powders, which tests only an order. Over 17 cases, the energy of an atom's whole removal from one flat face in r²SCAN+rVV10 put 28 of 38 like pairs (74%) in the measured order, where the mark was 75% and chance gives 50%. Those cases rest on seven slabs, and no other ligand or sort of surface was tested. With two or more ligands on the atom, one search alone can miss a far lower form. "], "members": [{"member": "amorphous HfO₂ with 6.7 F per nm²", "note": "[Hf with 4 H] → [vacancy] + HfH₄. It starts from a rebuilt surface, 0.21 eV below the prepared one in r²SCAN+rVV10, in which the Hf atom has 5 F and 1 O as neighbours. An O and an F beside that atom have traded sites. With 4 H, a form with a ligand on a neighbouring atom may lie lower. With 4 H, 1 H lies under the surface, and no way there was calculated. So that state's energy isn't that of binding on top. Around the vacancy, 1 of the surface's own O has changed site. That state's energy includes this, on which the methods can differ much. The whole face can rebuild to a lower form. Its own record lists a doubt.", "r²SCAN+rVV10": 5.51, "HSE06-D3(BJ)": 5.5, "rev-vdW-DF2": 4.89, "RPBE": 3.51, "ωB97M-V": 5.46}, {"member": "chlorinated monoclinic HfO₂(-111), with 9.2 Cl per nm²", "note": "[Hf with 4 H] → [vacancy] + HfH₄. It starts from a rebuilt surface, 0.76 eV below the prepared one in r²SCAN+rVV10, in which the Hf atom has already come out onto the surface, 3.2 Å from its site, and has 5 Cl and 1 O as neighbours. Some O and Cl have also changed sites. With 4 H, a form with a ligand on a neighbouring atom may lie lower. With 4 H, 1 of the surface's own O has changed site. That state's energy includes this, on which the methods can differ much. With 4 H, the Hf atom has sunk back towards the slab, which undoes part of the rebuilding. Around the vacancy, 1 of the surface's own O has changed site. That state's energy includes this, on which the methods can differ much. Its own record lists a doubt.", "r²SCAN+rVV10": 6.12, "HSE06-D3(BJ)": 6.23, "rev-vdW-DF2": 5.66, "RPBE": 4.4, "ωB97M-V": 6.04}, {"member": "fluorinated monoclinic HfO₂(-111), with 18.3 F per nm²", "note": "[Hf with 4 H] → [vacancy] + HfH₄. It starts from a rebuilt surface, 1.19 eV below the prepared one in r²SCAN+rVV10, in which the Hf atom has already come out onto the surface, 6.3 Å from its site, and has 6 F as neighbours. An O and an F have also traded sites 8 Å from that atom, which gives 0.2 eV of that gain. With 4 H, a form with a ligand on a neighbouring atom may lie lower. With 4 H, 1 of the surface's own O has changed site. That state's energy includes this, on which the methods can differ much. With 4 H, the Hf atom has sunk back towards the slab, which undoes part of the rebuilding. The whole face can rebuild to a lower form. Its own record lists a doubt.", "r²SCAN+rVV10": 4.01, "HSE06-D3(BJ)": 4.07, "rev-vdW-DF2": 3.5, "RPBE": 1.83, "ωB97M-V": 3.75}], "agreement": {"margin": 0.03, "all methods but RPBE": {"on_each_member's_sign": {"agree": 3, "disagree": 0}, "on_each_pair's_order": {"agree": 3, "disagree": 0}}, "all methods": {"on_each_member's_sign": {"agree": 3, "disagree": 0}, "on_each_pair's_order": {"agree": 3, "disagree": 0}}, "HSE06-D3(BJ) against r²SCAN+rVV10": {"on_each_member's_sign": {"agree": 3, "disagree": 0}, "on_each_pair's_order": {"agree": 3, "disagree": 0}, "mean_difference": 0.0533, "mean_absolute_difference_as_percent_of_the_mean_size": 1.2, "mean_absolute_difference_in_changes_between_members_as_percent_of_their_mean_size": 5.7}, "rev-vdW-DF2 against r²SCAN+rVV10": {"on_each_member's_sign": {"agree": 3, "disagree": 0}, "on_each_pair's_order": {"agree": 3, "disagree": 0}, "mean_difference": -0.53, "mean_absolute_difference_as_percent_of_the_mean_size": 10.2, "mean_absolute_difference_in_changes_between_members_as_percent_of_their_mean_size": 7.6}, "ωB97M-V against r²SCAN+rVV10": {"on_each_member's_sign": {"agree": 3, "disagree": 0}, "on_each_pair's_order": {"agree": 3, "disagree": 0}, "mean_difference": -0.13, "mean_absolute_difference_as_percent_of_the_mean_size": 2.5, "mean_absolute_difference_in_changes_between_members_as_percent_of_their_mean_size": 10.0}, "RPBE against r²SCAN+rVV10": {"on_each_member's_sign": {"agree": 3, "disagree": 0}, "on_each_pair's_order": {"agree": 3, "disagree": 0}, "mean_difference": -1.97, "mean_absolute_difference_as_percent_of_the_mean_size": 37.7, "mean_absolute_difference_in_changes_between_members_as_percent_of_their_mean_size": 21.8}}}, {"quantity": "the energy of the whole removal from this site, in eV", "methods_and_checks": ["A model of a step in thermal atomic layer etching. Materials and reagents are varied systematically, so this pair needn't be a known or workable etch. Each value is the energy of its equation's right side less the left, so a large positive one is a very unfavourable step. What isn't in square brackets is a gas. Each gas is the one written molecule, though some would condense or form dimers, as those of Al and Ga do strongly. Plane-wave PAW DFT, with no zero-point terms. Learned potentials proposed the structures, r²SCAN+rVV10 converged them, and any other method is a single point on those. RPBE has no dispersion term, so can put a state that dispersion binds, as it does a large adsorbed molecule, far too high. This sort missed our check against the temperatures at which chlorosilanes and TiCl₄ begin to etch fluoride powders, which tests only an order. Over 17 cases, the energy of an atom's whole removal from one flat face in r²SCAN+rVV10 put 28 of 38 like pairs (74%) in the measured order, where the mark was 75% and chance gives 50%. Those cases rest on seven slabs, and no other ligand or sort of surface was tested. With two or more ligands on the atom, one search alone can miss a far lower form. "], "members": [{"member": "amorphous HfO₂ with 6.7 F per nm²", "note": "[surface] + 4 H₂ → [vacancy] + HfH₄ + 4 HF. It starts from a rebuilt surface, 0.21 eV below the prepared one in r²SCAN+rVV10, in which the Hf atom has 5 F and 1 O as neighbours. An O and an F beside that atom have traded sites. Around the vacancy, 1 of the surface's own O has changed site. That state's energy includes this, on which the methods can differ much. The whole face can rebuild to a lower form. Its own record lists a doubt.", "r²SCAN+rVV10": 14.15, "HSE06-D3(BJ)": 13.08, "rev-vdW-DF2": 13.04, "RPBE": 10.9, "ωB97M-V": 13.67}, {"member": "chlorinated monoclinic HfO₂(-111), with 9.2 Cl per nm²", "note": "[surface] + 4 H₂ → [vacancy] + HfH₄ + 4 HCl. It starts from a rebuilt surface, 0.76 eV below the prepared one in r²SCAN+rVV10, in which the Hf atom has already come out onto the surface, 3.2 Å from its site, and has 5 Cl and 1 O as neighbours. Some O and Cl have also changed sites. Around the vacancy, 1 of the surface's own O has changed site. That state's energy includes this, on which the methods can differ much. Its own record lists a doubt.", "r²SCAN+rVV10": 11.14, "HSE06-D3(BJ)": 10.84, "rev-vdW-DF2": 10.42, "RPBE": 8.06, "ωB97M-V": 10.77}, {"member": "fluorinated monoclinic HfO₂(-111), with 18.3 F per nm²", "note": "[surface] + 4 H₂ → [vacancy] + HfH₄ + 4 HF. It starts from a rebuilt surface, 1.19 eV below the prepared one in r²SCAN+rVV10, in which the Hf atom has already come out onto the surface, 6.3 Å from its site, and has 6 F as neighbours. An O and an F have also traded sites 8 Å from that atom, which gives 0.2 eV of that gain. The whole face can rebuild to a lower form. Its own record lists a doubt.", "r²SCAN+rVV10": 12.4, "HSE06-D3(BJ)": 11.4, "rev-vdW-DF2": 11.6, "RPBE": 9.96, "ωB97M-V": 11.88}], "agreement": {"margin": 0.03, "all methods but RPBE": {"on_each_member's_sign": {"agree": 3, "disagree": 0}, "on_each_pair's_order": {"agree": 3, "disagree": 0}}, "all methods": {"on_each_member's_sign": {"agree": 3, "disagree": 0}, "on_each_pair's_order": {"agree": 3, "disagree": 0}}, "HSE06-D3(BJ) against r²SCAN+rVV10": {"on_each_member's_sign": {"agree": 3, "disagree": 0}, "on_each_pair's_order": {"agree": 3, "disagree": 0}, "mean_difference": -0.79, "mean_absolute_difference_as_percent_of_the_mean_size": 6.3, "mean_absolute_difference_in_changes_between_members_as_percent_of_their_mean_size": 25.6}, "rev-vdW-DF2 against r²SCAN+rVV10": {"on_each_member's_sign": {"agree": 3, "disagree": 0}, "on_each_pair's_order": {"agree": 3, "disagree": 0}, "mean_difference": -0.877, "mean_absolute_difference_as_percent_of_the_mean_size": 7.0, "mean_absolute_difference_in_changes_between_members_as_percent_of_their_mean_size": 13.0}, "ωB97M-V against r²SCAN+rVV10": {"on_each_member's_sign": {"agree": 3, "disagree": 0}, "on_each_pair's_order": {"agree": 3, "disagree": 0}, "mean_difference": -0.457, "mean_absolute_difference_as_percent_of_the_mean_size": 3.6, "mean_absolute_difference_in_changes_between_members_as_percent_of_their_mean_size": 5.0}, "RPBE against r²SCAN+rVV10": {"on_each_member's_sign": {"agree": 3, "disagree": 0}, "on_each_pair's_order": {"agree": 3, "disagree": 0}, "mean_difference": -2.92, "mean_absolute_difference_as_percent_of_the_mean_size": 23.3, "mean_absolute_difference_in_changes_between_members_as_percent_of_their_mean_size": 26.9}}}, {"quantity": "the energy to take up the last ligand from another reagent, in eV", "methods_and_checks": ["A model of a step in thermal atomic layer etching. Materials and reagents are varied systematically, so this pair needn't be a known or workable etch. Each value is the energy of its equation's right side less the left, so a large positive one is a very unfavourable step. What isn't in square brackets is a gas. Each gas is the one written molecule, though some would condense or form dimers, as those of Al and Ga do strongly. Plane-wave PAW DFT, with no zero-point terms. Learned potentials proposed the structures, r²SCAN+rVV10 converged them, and any other method is a single point on those. RPBE has no dispersion term, so can put a state that dispersion binds, as it does a large adsorbed molecule, far too high. This sort missed our check against the temperatures at which chlorosilanes and TiCl₄ begin to etch fluoride powders, which tests only an order. Over 17 cases, the energy of an atom's whole removal from one flat face in r²SCAN+rVV10 put 28 of 38 like pairs (74%) in the measured order, where the mark was 75% and chance gives 50%. Those cases rest on seven slabs, and no other ligand or sort of surface was tested. With two or more ligands on the atom, one search alone can miss a far lower form. "], "members": [{"member": "amorphous HfO₂ with 6.7 F per nm²", "note": "[Hf with 3 H] + SiH₄ → [Hf with 4 H] + SiH₃F. It starts from a rebuilt surface, 0.21 eV below the prepared one in r²SCAN+rVV10, in which the Hf atom has 5 F and 1 O as neighbours. An O and an F beside that atom have traded sites. With 3 H, a form with a ligand on a neighbouring atom may lie lower. With 4 H, a form with a ligand on a neighbouring atom may lie lower. With 4 H, 1 H lies under the surface, and no way there was calculated. So that state's energy isn't that of binding on top. The whole face can rebuild to a lower form. Its own record lists a doubt.", "r²SCAN+rVV10": 1.01, "HSE06-D3(BJ)": 0.89, "rev-vdW-DF2": 0.94, "RPBE": 0.91, "ωB97M-V": 0.96}, {"member": "fluorinated monoclinic HfO₂(-111), with 18.3 F per nm²", "note": "[Hf with 3 H] + SiH₄ → [Hf with 4 H] + SiH₃F. It starts from a rebuilt surface, 1.19 eV below the prepared one in r²SCAN+rVV10, in which the Hf atom has already come out onto the surface, 6.3 Å from its site, and has 6 F as neighbours. An O and an F have also traded sites 8 Å from that atom, which gives 0.2 eV of that gain. With 3 H, a form with a ligand on a neighbouring atom may lie lower. With 3 H, 1 H lies under the surface, and no way there was calculated. So that state's energy isn't that of binding on top. With 3 H, 2 of the surface's own O have changed site. That state's energy includes this, on which the methods can differ much. With 3 H, the Hf atom has sunk back towards the slab, which undoes part of the rebuilding. With 4 H, a form with a ligand on a neighbouring atom may lie lower. With 4 H, 1 of the surface's own O has changed site. That state's energy includes this, on which the methods can differ much. With 4 H, the Hf atom has sunk back towards the slab, which undoes part of the rebuilding. The whole face can rebuild to a lower form. Its own record lists a doubt.", "r²SCAN+rVV10": 0.98, "HSE06-D3(BJ)": 0.69, "rev-vdW-DF2": 0.8, "ωB97M-V": 0.86}]}, {"quantity": "the energy of the whole removal from this site by that reagent, in eV", "methods_and_checks": ["A model of a step in thermal atomic layer etching. Materials and reagents are varied systematically, so this pair needn't be a known or workable etch. Each value is the energy of its equation's right side less the left, so a large positive one is a very unfavourable step. What isn't in square brackets is a gas. Each gas is the one written molecule, though some would condense or form dimers, as those of Al and Ga do strongly. Plane-wave PAW DFT, with no zero-point terms. Learned potentials proposed the structures, r²SCAN+rVV10 converged them, and any other method is a single point on those. RPBE has no dispersion term, so can put a state that dispersion binds, as it does a large adsorbed molecule, far too high. This sort missed our check against the temperatures at which chlorosilanes and TiCl₄ begin to etch fluoride powders, which tests only an order. Over 17 cases, the energy of an atom's whole removal from one flat face in r²SCAN+rVV10 put 28 of 38 like pairs (74%) in the measured order, where the mark was 75% and chance gives 50%. Those cases rest on seven slabs, and no other ligand or sort of surface was tested. With two or more ligands on the atom, one search alone can miss a far lower form. "], "members": [{"member": "amorphous HfO₂ with 6.7 F per nm²", "note": "[surface] + 4 SiH₄ → [vacancy] + HfH₄ + 4 SiH₃F. It starts from a rebuilt surface, 0.21 eV below the prepared one in r²SCAN+rVV10, in which the Hf atom has 5 F and 1 O as neighbours. An O and an F beside that atom have traded sites. Around the vacancy, 1 of the surface's own O has changed site. That state's energy includes this, on which the methods can differ much. The whole face can rebuild to a lower form. Its own record lists a doubt.", "r²SCAN+rVV10": 9.53, "HSE06-D3(BJ)": 9.08, "rev-vdW-DF2": 8.64, "RPBE": 7.01, "ωB97M-V": 9.26}, {"member": "fluorinated monoclinic HfO₂(-111), with 18.3 F per nm²", "note": "[surface] + 4 SiH₄ → [vacancy] + HfH₄ + 4 SiH₃F. It starts from a rebuilt surface, 1.19 eV below the prepared one in r²SCAN+rVV10, in which the Hf atom has already come out onto the surface, 6.3 Å from its site, and has 6 F as neighbours. An O and an F have also traded sites 8 Å from that atom, which gives 0.2 eV of that gain. The whole face can rebuild to a lower form. Its own record lists a doubt.", "r²SCAN+rVV10": 7.78, "HSE06-D3(BJ)": 7.4, "rev-vdW-DF2": 7.2, "RPBE": 6.07, "ωB97M-V": 7.46}], "agreement": {"margin": 0.03, "all methods but RPBE": {"on_each_member's_sign": {"agree": 2, "disagree": 0}, "on_each_pair's_order": {"agree": 1, "disagree": 0}}, "all methods": {"on_each_member's_sign": {"agree": 2, "disagree": 0}, "on_each_pair's_order": {"agree": 1, "disagree": 0}}, "HSE06-D3(BJ) against r²SCAN+rVV10": {"on_each_member's_sign": {"agree": 2, "disagree": 0}, "on_each_pair's_order": {"agree": 1, "disagree": 0}, "mean_difference": -0.415, "mean_absolute_difference_as_percent_of_the_mean_size": 4.8, "mean_absolute_difference_in_changes_between_members_as_percent_of_their_mean_size": 4.0}, "rev-vdW-DF2 against r²SCAN+rVV10": {"on_each_member's_sign": {"agree": 2, "disagree": 0}, "on_each_pair's_order": {"agree": 1, "disagree": 0}, "mean_difference": -0.735, "mean_absolute_difference_as_percent_of_the_mean_size": 8.5, "mean_absolute_difference_in_changes_between_members_as_percent_of_their_mean_size": 17.7}, "ωB97M-V against r²SCAN+rVV10": {"on_each_member's_sign": {"agree": 2, "disagree": 0}, "on_each_pair's_order": {"agree": 1, "disagree": 0}, "mean_difference": -0.295, "mean_absolute_difference_as_percent_of_the_mean_size": 3.4, "mean_absolute_difference_in_changes_between_members_as_percent_of_their_mean_size": 2.9}, "RPBE against r²SCAN+rVV10": {"on_each_member's_sign": {"agree": 2, "disagree": 0}, "on_each_pair's_order": {"agree": 1, "disagree": 0}, "mean_difference": -2.11, "mean_absolute_difference_as_percent_of_the_mean_size": 24.4, "mean_absolute_difference_in_changes_between_members_as_percent_of_their_mean_size": 46.3}}}]}